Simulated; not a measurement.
{"material": "amorphous Hf₀.₈Zr₀.₂O₁.₇₁N₀.₁₉ on GaN", "family": "amorphous insulators on GaN and silicon carbide", "design": {"channel": "GaN", "host": "Hf", "guest": "Zr", "share": 0.2, "nitrogen": 0.1}, "what": "one cell of amorphous Hf₀.₈Zr₀.₂O₁.₇₁N₀.₁₉", "formula": "Hf28Zr7N6O61", "method": "Quenched from the melt with the learned potential PET-MAD, which also gave the vibrations, and relaxed with its cell in r²SCAN (our DFT code). The gap with vibrations is from one snapshot, so its difference from the gap at rest is noisy. A gap is at Γ. It passes over one filled level for every 20 anions, and up to as many empty ones that are spread over fewer than ten atoms. The optical permittivity is from r²SCAN in VASP.", "check_against_measurements": {"summary": "Barriers for holes were compared with 18 photoemission values from three groups, mostly of simple oxides on GaN. A change of insulator within one group's values was 0.63 eV off, against 1.03 eV for predicting no change, but among the metal oxides alone it was hardly better than predicting no change. Barriers for electrons failed the same check (1.6 eV off, no better than no change), and oxynitrides, the interface's own dipole and the other properties are unchecked.", "properties": {"barrier for holes": {"bar": "missed, with an error in a change of 0.63 eV, where 0.5 was allowed and predicting no change gives 1.03", "least_change_taken_as_resolved": "0.65 eV"}}, "failed": {"barrier for electrons": "an error in a change of 1.63 eV, against a bar of 0.50 and 1.60 for predicting no change"}}, "known_limit": "Against 12 measured cases on GaN and SiC, ten of this method's conduction edges were within about 0.8 eV, as often high as low. MgO's was about 3 eV too low, and that of an oxide of Al and Ti 1.5 eV too high. So a change in the barrier for electrons between insulators was no better than predicting none.", "caveats": ["By our own rule, a cell is partly crystallised if its cations' strongest Bragg peak is over half a perfect crystal's. Glassy ones have 0.15 to 0.4 of it, and some lie between.", "The hybrid's gaps of these glasses can miss those of real films by about 2 eV either way. Silica's is 9.9 eV against a measured 8.9 (Afanas'ev and Stesmans, 2000), and MgO's barriers on GaN are 2.3 eV for holes and 0.1 for electrons, against a measured 1.2 and 2.8 (Supardan and colleagues, 2019)."], "quench_ps": 14.4, "partly_crystallised": false, "density_g_cm3": 8.413, "optical_permittivity_zz": 4.592, "gap_ev": {"r2scan": 4.013, "hse06": 5.04, "dielectric_dependent_pbe0": 5.506, "dielectric_dependent_pbe0_with_vibrations": 5.261}, "cations": {"Hf": {"anions_around": 6.179, "median_bond_angstrom": 2.115}, "Zr": {"anions_around": 6.429, "median_bond_angstrom": 2.103}}, "largest_force_left_ev_angstrom": 0.068, "structure_from_learned_potential": {"lattice_angstrom": [[11.029, 0.0, 0.0], [0.0, 11.029, 0.0], [0.0, 0.0, 11.029]], "sites_fractional": [["Hf", 0.3521, 0.0771, 0.0274], ["O", 0.6304, 0.2352, 0.923], ["Hf", 0.0061, 0.7865, 0.7457], ["O", 0.9797, 0.0911, 0.2098], ["Zr", 0.3082, 0.3611, 0.1704], ["O", 0.9836, 0.6487, 0.8667], ["O", 0.5315, 0.3387, 0.1518], ["Hf", 0.9638, 0.0851, 0.8065], ["O", 0.2068, 0.0257, 0.1231], ["O", 0.4507, 0.5348, 0.0726], ["O", 0.1957, 0.7048, 0.0133], ["Hf", 0.6681, 0.9092, 0.6872], ["O", 0.2509, 0.47, 0.8882], ["O", 0.8324, 0.5, 0.6848], ["O", 0.3726, 0.4722, 0.3209], ["Hf", 0.828, 0.4882, 0.204], ["Hf", 0.2034, 0.1017, 0.2985], ["Hf", 0.6074, 0.4226, 0.9853], ["Hf", 0.6488, 0.5562, 0.703], ["Hf", 0.2406, 0.9629, 0.7823], ["O", 0.6567, 0.3305, 0.6224], ["O", 0.2912, 0.122, 0.8608], ["O", 0.5847, 0.6957, 0.2972], ["O", 0.6297, 0.7357, 0.7615], ["Zr", 0.1041, 0.5519, 0.986], ["O", 0.8158, 0.3728, 0.0298], ["O", 0.4954, 0.8684, 0.6076], ["O", 0.1913, 0.3595, 0.4879], ["O", 0.8786, 0.374, 0.4821], ["Hf", 0.714, 0.2876, 0.4575], ["O", 0.7406, 0.1372, 0.1604], ["Zr", 0.7291, 0.7602, 0.3994], ["Hf", 0.5559, 0.8538, 0.1724], ["Hf", 0.8583, 0.9569, 0.1968], ["O", 0.6991, 0.9092, 0.2847], ["O", 0.3215, 0.1486, 0.4347], ["O", 0.7473, 0.8853, 0.0556], ["Hf", 0.007, 0.7077, 0.2679], ["Hf", 0.9221, 0.2152, 0.0864], ["O", 0.2154, 0.8038, 0.692], ["Hf", 0.1471, 0.88, 0.029], ["O", 0.3168, 0.0462, 0.6311], ["N", 0.3205, 0.8996, 0.9372], ["Hf", 0.3631, 0.4808, 0.7465], ["O", 0.0103, 0.9629, 0.6498], ["O", 0.3681, 0.1671, 0.21], ["N", 0.5252, 0.0282, 0.0958], ["O", 0.8285, 0.8363, 0.7944], ["Zr", 0.9112, 0.0028, 0.5043], ["Hf", 0.3137, 0.814, 0.3287], ["O", 0.3155, 0.2711, 0.0123], ["O", 0.9664, 0.5874, 0.1291], ["N", 0.8486, 0.6319, 0.3363], ["O", 0.384, 0.6611, 0.815], ["O", 0.5285, 0.4374, 0.82], ["Hf", 0.682, 0.1941, 0.7433], ["O", 0.8119, 0.0655, 0.6928], ["O", 0.0986, 0.1821, 0.7265], ["O", 0.8225, 0.1431, 0.4413], ["Hf", 0.6785, 0.0582, 0.9927], ["Hf", 0.7279, 0.7351, 0.918], ["O", 0.993, 0.838, 0.1366], ["N", 0.3811, 0.7905, 0.1643], ["O", 0.8599, 0.0805, 0.9676], ["O", 0.3545, 0.6961, 0.4592], ["O", 0.2532, 0.5638, 0.6183], ["O", 0.9842, 0.6992, 0.5899], ["O", 0.4853, 0.5677, 0.6248], ["Hf", 0.2193, 0.2016, 0.5825], ["O", 0.0406, 0.4074, 0.8868], ["Hf", 0.3755, 0.7267, 0.6394], ["Hf", 0.5556, 0.1723, 0.2199], ["O", 0.623, 0.0126, 0.8308], ["Hf", 0.2361, 0.5408, 0.4398], ["N", 0.0724, 0.9347, 0.8716], ["Hf", 0.8704, 0.4356, 0.8495], ["O", 0.0769, 0.1474, 0.4569], ["O", 0.5974, 0.0835, 0.6146], ["O", 0.5699, 0.1792, 0.3963], ["Hf", 0.1925, 0.284, 0.8723], ["O", 0.9227, 0.336, 0.2357], ["O", 0.5657, 0.7605, 0.0058], ["Zr", 0.4595, 0.0388, 0.5055], ["O", 0.177, 0.6801, 0.3149], ["O", 0.1834, 0.9318, 0.3538], ["O", 0.4593, 0.9325, 0.3554], ["N", 0.7207, 0.5517, 0.8893], ["O", 0.0506, 0.5159, 0.406], ["O", 0.677, 0.5418, 0.1233], ["O", 0.18, 0.4705, 0.1266], ["Hf", 0.5374, 0.5255, 0.2456], ["O", 0.9187, 0.8713, 0.3565], ["O", 0.7644, 0.8884, 0.534], ["Hf", 0.3857, 0.7107, 0.9933], ["O", 0.6775, 0.4215, 0.3305], ["O", 0.0556, 0.1932, 0.9655], ["O", 0.8462, 0.2652, 0.795], ["Zr", 0.0319, 0.3219, 0.3889], ["O", 0.1602, 0.2769, 0.255], ["O", 0.717, 0.6362, 0.5403], ["Zr", 0.8946, 0.561, 0.5203], ["O", 0.2985, 0.3127, 0.7095]]}, "structure_after_r2scan": {"lattice_angstrom": [[10.881, 0.129, 0.162], [0.129, 10.614, -0.159], [0.162, -0.159, 11.45]], "sites_fractional": [["Hf", 0.362, 0.0622, 0.0251], ["O", 0.6394, 0.2482, 0.9508], ["Hf", 0.0106, 0.783, 0.7414], ["O", 0.0046, 0.129, 0.2311], ["Zr", 0.3132, 0.3577, 0.1659], ["O", 0.9381, 0.6562, 0.8699], ["O", 0.5272, 0.3246, 0.1671], ["Hf", 0.9395, 0.0751, 0.7986], ["O", 0.205, 0.028, 0.1146], ["O", 0.4372, 0.5167, 0.0815], ["O", 0.1819, 0.6998, 0.0049], ["Hf", 0.6635, 0.9226, 0.6861], ["O", 0.2695, 0.4674, 0.8927], ["O", 0.842, 0.5076, 0.6787], ["O", 0.3663, 0.467, 0.322], ["Hf", 0.8481, 0.5171, 0.1892], ["Hf", 0.2022, 0.0963, 0.2867], ["Hf", 0.5804, 0.4283, 0.9829], ["Hf", 0.6516, 0.5454, 0.6935], ["Hf", 0.2265, 0.9731, 0.7847], ["O", 0.6599, 0.3444, 0.6214], ["O", 0.3206, 0.1155, 0.8578], ["O", 0.5742, 0.6885, 0.2892], ["O", 0.6524, 0.7376, 0.7504], ["Zr", 0.0905, 0.5374, 0.9892], ["O", 0.9076, 0.4196, 0.0251], ["O", 0.4956, 0.8662, 0.614], ["O", 0.1735, 0.354, 0.4967], ["O", 0.8691, 0.3662, 0.483], ["Hf", 0.7055, 0.2798, 0.462], ["O", 0.7465, 0.1383, 0.1684], ["Zr", 0.706, 0.7599, 0.3987], ["Hf", 0.574, 0.8317, 0.1438], ["Hf", 0.8606, 0.0051, 0.2509], ["O", 0.7061, 0.8966, 0.2668], ["O", 0.3042, 0.1366, 0.438], ["O", 0.7432, 0.8741, 0.0268], ["Hf", 0.0172, 0.7423, 0.279], ["Hf", 0.9469, 0.2372, 0.0898], ["O", 0.2074, 0.7963, 0.7065], ["Hf", 0.1283, 0.8831, 0.0265], ["O", 0.2988, 0.033, 0.6272], ["N", 0.3101, 0.8934, 0.9336], ["Hf", 0.3623, 0.4726, 0.7389], ["O", 0.0151, 0.9552, 0.6529], ["O", 0.3664, 0.1549, 0.2122], ["N", 0.5375, 0.0203, 0.0938], ["O", 0.8354, 0.871, 0.7855], ["Zr", 0.9077, 0.0093, 0.5221], ["Hf", 0.3272, 0.7999, 0.3182], ["O", 0.341, 0.2628, 0.0128], ["O", 0.9812, 0.6286, 0.1342], ["N", 0.8516, 0.6501, 0.3348], ["O", 0.3945, 0.6578, 0.8075], ["O", 0.5258, 0.3913, 0.8054], ["Hf", 0.6505, 0.2232, 0.7605], ["O", 0.8063, 0.084, 0.6649], ["O", 0.1026, 0.156, 0.7511], ["O", 0.8177, 0.1237, 0.4026], ["Hf", 0.6974, 0.0591, 0.9984], ["Hf", 0.7473, 0.7311, 0.8984], ["O", 0.9877, 0.8789, 0.1572], ["N", 0.39, 0.795, 0.1509], ["O", 0.8786, 0.1057, 0.9738], ["O", 0.3474, 0.6946, 0.4639], ["O", 0.2533, 0.5565, 0.6185], ["O", 0.986, 0.6975, 0.589], ["O", 0.4867, 0.5592, 0.6226], ["Hf", 0.1984, 0.1936, 0.5834], ["O", 0.0605, 0.4158, 0.8449], ["Hf", 0.3719, 0.723, 0.6366], ["Hf", 0.5526, 0.156, 0.2306], ["O", 0.6433, 0.0383, 0.8346], ["Hf", 0.2299, 0.5335, 0.4429], ["N", 0.0603, 0.9348, 0.8752], ["Hf", 0.8792, 0.4414, 0.8356], ["O", 0.0522, 0.1424, 0.4772], ["O", 0.5719, 0.101, 0.6363], ["O", 0.5632, 0.165, 0.4043], ["Hf", 0.213, 0.2803, 0.8758], ["O", 0.9123, 0.3566, 0.2418], ["O", 0.5681, 0.7304, 0.9902], ["Zr", 0.4506, 0.038, 0.5124], ["O", 0.1821, 0.6688, 0.313], ["O", 0.1825, 0.9153, 0.3279], ["O", 0.4583, 0.9219, 0.3723], ["N", 0.7065, 0.5318, 0.8793], ["O", 0.0449, 0.5107, 0.4056], ["O", 0.6806, 0.5113, 0.1242], ["O", 0.1698, 0.4514, 0.1105], ["Hf", 0.5391, 0.5041, 0.2545], ["O", 0.9316, 0.8921, 0.3782], ["O", 0.7457, 0.8937, 0.5285], ["Hf", 0.3755, 0.7136, 0.9815], ["O", 0.6544, 0.4121, 0.355], ["O", 0.092, 0.2212, 0.9961], ["O", 0.8328, 0.2636, 0.8005], ["Zr", 0.0223, 0.3129, 0.385], ["O", 0.1724, 0.288, 0.2714], ["O", 0.7091, 0.6292, 0.5313], ["Zr", 0.891, 0.5632, 0.512], ["O", 0.2897, 0.3033, 0.7028]]}, "run_times": ["r²SCAN and HSE06 on the channel's crystal in our DFT code (4 atoms): 11 s on 16 vCPUs (Intel Xeon).", "melt, quench and vibrations of the glass with PET-MAD, 6 runs (102 atoms): 1,364 to 1,924 s each on 4 vCPUs (AMD EPYC, Intel Xeon).", "r²SCAN relaxation of the glass in our DFT code, 6 runs (102 atoms): 224 to 670 s each on 16 vCPUs (Intel Xeon).", "levels of the glass in our DFT code, once with HSE06 and twice with dielectric-dependent PBE0, 6 runs (102 atoms): 634 to 1,462 s each on 16 vCPUs (Intel Xeon).", "melt and quench of the insulator on the channel with PET-MAD, 10 runs (281 atoms): 1,383 to 2,336 s each on 16 vCPUs (AMD EPYC, Intel Xeon).", "r²SCAN relaxation of the stack in our DFT code, 10 runs (371 atoms): 406 to 1,222 s each on 16 vCPUs (Intel Xeon)."]}